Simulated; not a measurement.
{"formula": "GaRuO4", "space_group": "P2_1/c", "property": "magnetic ordering temperature, exchange couplings and magnons", "method": {"name": "r²SCAN linear response, with a classical Monte Carlo", "program": "The DFT code and UppASD 6.0.2", "known_error": "On insulators it came within a fifth of the measured ordering temperature for 10 of 16 in our first test, but within a quarter for only 3 of 11 in a second, where it gave 0.5 to 5 times the measured one."}, "notes": ["The spins are turned slightly, with all the electrons free to relax, and the energy is mapped on E = −Σ J e·e over pairs of unit vectors, so a positive J favours parallel spins.", "The magnons are from linear spin-wave theory without anisotropy.", "The response is on a k-mesh of 120 points, with 252 empty bands and a smearing of 0.05 eV.", "The Curie–Weiss temperature is much rougher than an ordering temperature, and can have the wrong sign where couplings compete.", "A coupling's neighbours are the number of such pairs that an atom of its first site has, on average.", "With the same couplings, quantum spins S would have mean-field and Curie–Weiss temperatures (S + 1)/S times as large as these classical ones.", "An element's sites are numbered as they come in the structure.", "The remaining notes are on the crystal's structure and ground state.", "r²SCAN can choose the wrong magnetic order, or give one to a crystal that really has none."], "caution": "The crystal's structure or ground state is in some doubt; see the notes after the results.", "structure": {"cell": {"a": 5.458, "b": 4.538, "c": 5.451, "beta": 113.33}, "sites": [["Ga", "2a", 0, 0, 0], ["Ru", "2d", 0.5, 0, 0.5], ["O", "4e", 0.1586, 0.193, 0.3537], ["O", "4e", 0.3502, 0.7015, 0.6594]], "relaxed_in": "r²SCAN", "starting_structure": "a calculated one from the Alexandria database"}, "values": {"neel_temperature_K": 242, "mean_field_temperature_K": 419, "curie_weiss_temperature_K": -460, "model_keeps_the_order": true, "magnon_bandwidth_meV": 97, "fastest_magnon_speed_km_per_s": 40, "slowest_magnon_speed_km_per_s": 9.4, "mean_spins_with_what_they_induce_μB": {"Ru": 2.61}, "chief_couplings": [{"pair": "Ru–Ru", "distance_Å": 3.55, "neighbours": 4, "spins": "opposed", "J_meV": -26.3}, {"pair": "Ru–Ru", "distance_Å": 4.54, "neighbours": 2, "spins": "parallel", "J_meV": -2.5}, {"pair": "Ru–Ru", "distance_Å": 5.45, "neighbours": 2, "spins": "opposed", "J_meV": -2.8}, {"pair": "Ru–Ru", "distance_Å": 5.45, "neighbours": 2, "spins": "parallel", "J_meV": -1.5}, {"pair": "Ru–Ru", "distance_Å": 5.53, "neighbours": 4, "spins": "parallel", "J_meV": -1.5}, {"pair": "Ru–Ru", "distance_Å": 7.1, "neighbours": 2, "spins": "parallel", "J_meV": 2.9}, {"pair": "Ru–Ru", "distance_Å": 7.1, "neighbours": 2, "spins": "parallel", "J_meV": 1.8}, {"pair": "Ru–Ru", "distance_Å": 7.1, "neighbours": 4, "spins": "opposed", "J_meV": -0.2}]}, "ground_state": {"method": "r²SCAN", "program": "dft", "energy_above_hull_meV_per_atom": 5, "magnetic_order": "antiferromagnetic"}, "notes_on_the_results": {"notes": ["In this calculation it is an insulator. The moment on O1 (0.17 μB) counts as induced, and not as a spin.", "All of one atom's couplings add up to: Ru +108 meV. In such a sum each counts as positive where it favours this order. The model fades them out between 7 and 14 Å, and each sum is of the faded ones, though the chief couplings are given whole. In the model, parallel spins lie 114 meV per spin above this order, with the structure held.", "In the model this order is stable against every small turn, so no spiral, canting or other order lies lower.", "The remaining notes are on the crystal's structure and ground state.", "Without a U, the gap in r²SCAN of a compound with moments on an open d shell can be several times too narrow.", "The ground state leaves out spin–orbit coupling, which is strong on Ru, and can change or remove the moments, and with them the order and any gap."]}, "run_times": {"this_property": ["r²SCAN single point (24 atoms, 60 k-points, spin-polarised, light settings): 15 s on 16 vCPUs (AMD EPYC).", "r²SCAN single point with exchange couplings (24 atoms, 120 k-points, spin-polarised): 16 min on 16 vCPUs (AMD EPYC).", "UppASD, classical Heisenberg Monte Carlo temperature scan with the model's ground state and spin waves (4 spins and 372 couplings per cell, supercells of some thousands of spins): 32 s on 16 vCPUs (Intel Xeon).", "Together these used 4.6 vCPU-hours."]}}